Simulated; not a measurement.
{"formula": "ZnBrCl", "space_group": "Cmc2_1", "property": "spin–orbit splittings at the band edges", "method": {"name": "r²SCAN with spin–orbit coupling", "program": "dft", "known_error": "In our tests on 11 semiconductors with no atom heavier than tellurium, r²SCAN's split-off energies were typically 5% under the measured ones (in Carrier and Wei, arXiv:cond-mat/0403409), while its gaps are usually too narrow, and its spin splittings have had only one test against measurement (Sakano et al., arXiv:1205.3005)."}, "notes": ["The bands, and so the gap, were made self-consistent with spin–orbit coupling, with no atom moved.", "The remaining notes are on the crystal's structure and ground state.", "The gap of a halide in r²SCAN+rVV10 is typically 25 to 35% too narrow, by our tests."], "caution": "The crystal's structure or ground state is in some doubt; see the notes after the results.", "values": {"r²SCAN_gap_without_the_coupling_eV": 4.19, "r²SCAN_gap_with_the_coupling_eV": 4.1, "valence_top_at": "Γ", "conduction_bottom_at": "Γ", "valence_split_off_energy_eV": 0.32, "valence_spin_splitting_meV": 0, "valence_spin_splitting_coefficient_α_eV_Å": 0.1, "conduction_spin_splitting_meV": 0, "conduction_spin_splitting_coefficient_α_eV_Å": 0.11}, "structure": {"cell": {"a": 3.799, "b": 14.232, "c": 5.986}, "sites": [["Zn", "4a", 0, 0.0815, 0], ["Br", "4a", 0, 0.3278, 0.3805], ["Cl", "4a", 0, 0.0697, 0.3811]], "relaxed_in": "r²SCAN+rVV10", "starting_structure": "a calculated one from the Alexandria database"}, "ground_state": {"method": "r²SCAN+rVV10", "program": "dft", "energy_above_hull_meV_per_atom": 3, "magnetic_order": "none"}, "notes_on_the_results": {"notes": ["Without the coupling, the valence edge at Γ has three levels within 123 meV. With it, the second pair of levels there lies 91 meV lower than the first, and the third 379 meV lower. That fits one threefold level which the crystal field has split, with a split-off energy of 322 meV, though the levels' orbitals weren't examined.", "Without the coupling, the conduction edge isn't a threefold level that lies clear of the other bands, so it gets no split-off energy.", "Spins at the valence edge: the band's two branches lie within 1 meV of each other. Near Γ they part by 2αk, with a linear coefficient α of 0.10 eV Å along [1 0 0], under 0.05 along [0 1 0], and next to nothing at right angles to both. The spins keep mostly to one axis, along [0 1 0]. Their component along it makes up 95% of their squared length, with each direction of k weighted by its splitting squared. But the spin–orbit field that splits the branches keeps less to one axis than the spins do, since they follow it more fully along some axes than along others. The field's share, which is the largest α² over the sum of α² along α's three principal axes, is 88%, and counts as the overall share. Rashba's pattern makes up 71% of the spins' squared length, with the same weights.", "Spins at the conduction edge: the band's two branches lie within 1 meV of each other. Near Γ they part by 2αk, with a linear coefficient α of 0.11 eV Å along [1 0 0], 0.05 along [0 1 0], and next to nothing at right angles to both. The spins circle round the point at right angles to k, in Rashba's pattern. Their component along any one axis makes up at most 82% of their squared length, with each direction of k weighted by its splitting squared. Rashba's pattern makes up 88% of the spins' squared length, with the same weights.", "The remaining notes are on the crystal's structure and ground state.", "The crystal's relaxation began in space group P2_1 with 6 atoms in the primitive cell, and ended within 0.03 Å of the higher symmetry of space group Cmc2_1.", "Learned potentials relaxed some other structures of this formula and put them higher, and DFT didn't calculate them, so one may still be lower."]}, "run_times": {"this_property": ["r²SCAN single point, 2 runs (6 atoms): 6 s (60 k-points) and 15 s (240 k-points) on 4 vCPUs (AMD EPYC).", "r²SCAN single point with band energies, 2 runs (6 atoms, 60 k-points): 7 s (bands at 5 k-points) and 18 s (bands at 138 k-points) on 4 vCPUs (AMD EPYC).", "r²SCAN+SOC single point with band energies (6 atoms, 60 k-points, with a search for the band edges over many further k-points): 14 s on 16 vCPUs (AMD EPYC).", "Together these used 6.8 vCPU-minutes."]}}